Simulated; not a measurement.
{"reaction": "Ti(MeCp)(NMe2)3 → Ti(MeCp)(NMe2)2 + NMe2", "what": "Loss of NMe2 from tris(dimethylamido)(methylcyclopentadienyl)titanium as a radical, in the gas", "ligands": {"MeCp": "methylcyclopentadienyl", "NMe2": "dimethylamido"}, "about": "Each species is calculated as one uncharged molecule in vacuum, in its lowest form found, whatever its form in a real solid, liquid or vapour. Molecules are chosen to fill series, and some have never been made.", "series": ["Loss of NMe2 from M(MeCp)(NMe2)3 as a radical, in the gas", "Loss of X from Ti(MeCp)X3 as a radical, in the gas", "Loss of NMe2 from Ti(NMe2)3Z as a radical, in the gas"], "method": {"program": "The DFT code, in Gaussian basis sets, with all electrons and scalar relativity (X2C).", "structures": "Shapes, conformers and spins were searched with the learned potential OrbMol-v2. The lowest few of each spin were then relaxed in PBE0-D3(BJ), which also gave the harmonic vibrations. That used x2c-TZVPPall on C and H, and the energies' basis on other atoms.", "energies": "Single points on those structures, each with a search for lower electronic states, in x2c-TZVPPall (quadruple zeta from K on) with added diffuse functions, and with no counterpoise correction. Open shells are unrestricted, and so is a singlet where that lowers it. Each species has the spin that is lowest in ωB97M-V, which is the main method. ωB97M(2) is a double hybrid. Its second-order term can fail badly for a partly filled d shell, above all in the first row.", "CCSD(T)": "On restricted Hartree–Fock orbitals, in x2c-TZVPPall, plus MP2's change on going to x2c-QZVPPall with added diffuse functions. Hf to Hg instead have cc-pwCVTZ-PP and cc-pwCVQZ-PP, with core potentials. The valence is correlated, with any shells just under it, and the rest is frozen. It isn't extrapolated to a complete basis.", "thermal_terms": "An ideal gas at 1 bar, of rigid rotors with PBE0-D3(BJ)'s unscaled harmonic vibrations. The entropy of modes under about 100 cm⁻¹ is damped by Grimme's formula. Only one conformer counts, so entropies and free energies of floppy molecules are rough. All the methods share these terms, and the spin–orbit shift.", "charges_and_bond_orders": "Intrinsic charges and spin populations come from the DFT code's own form of intrinsic atomic orbitals, and bond orders are Wiberg–Mayer indices in similar orbitals.", "spin_orbit_coupling": "Only degenerate radicals' first-order lowering is counted, from their PBE0 orbitals, or for a free atom from the DFT code's built-in PBE atom."}, "check_against_measurements": "This reaction counts as unchecked, as the check had too few cases like it. On 30 measured transition metals' bond enthalpies (nearly all to F, Cl or methyl, and none of them to Zr or Hf), ωB97M-V is off by a mean of 18 kJ/mol (4.8%), and passes the marks that were set beforehand.", "check_of_the_search": "Of 139 random reactions that were searched again, with 2.5 times the effort and other random starts, 0 of 263 species and 2 of 32 saddles came out over 4 kJ/mol lower. The largest fall in a barrier was 41 kJ/mol (13%). The reaction enthalpies moved by a mean of 0.1 kJ/mol (0.04%). That leaves out 1 whose repeat hadn't ended.", "doubts": ["Some of these results are doubtful; see the notes after them."], "products_less_reactants": {"enthalpy_at_298_K_kJ_per_mol": {"ωB97M-V": 256.3, "PBE0-D3(BJ)": 258.4, "r²SCAN-D4": 272.3, "ωB97M(2)": 292.9, "CCSD(T)": 298.6}, "agreement": "The 5 values agree on its sign. They span 42 kJ/mol, or 17% of ωB97M-V's.", "its_parts_kJ_per_mol": {"ωB97M-V electronic energy": 268.8, "spin–orbit shift": 0.0, "PBE0-D3(BJ) zero-point energy": -15.0, "heating to 298 K": 2.5}, "PBE0-D3(BJ)_entropy_at_298_K_J_per_mol_K": 203, "ωB97M-V_Gibbs_energy_at_1_bar_kJ_per_mol": {"298 K": 196, "500 K": 155, "700 K": 115}, "D3(BJ)_dispersion's_part_of_PBE0's_value_kJ_per_mol": 30.8}, "the_broken_bond_in_PBE0-D3(BJ)": {"ligand": "NMe2", "distances_Å": {"Ti–N": 1.922}, "bond_order": 0.95, "relaxed_force_constant_N_per_m": 268, "ligand's_intrinsic_charge_e": -0.32, "ligand's_Bader_charge_e": -0.52, "electronic_energy_to_part_the_unrelaxed_fragments_kJ_per_mol": 320, "their_relaxation_afterwards_kJ_per_mol": {"the rest": -47, "the ligand": -1}}, "ceilings_on_the_rate": {"method": "A rough ceiling, as no path was searched: the equilibrium constant, times the rate at which the two products would rejoin if every collision of hard spheres 5 Å across did so, and at most kT/h. A barrier to rejoining, a change of spin or the need to line up makes the real rate lower, perhaps by powers of ten. It's the forward rate alone, in the high-pressure limit, so a small molecule at a reactor's pressure can be far slower, and a surface far faster. The rates aren't checked against measurements, and an error of 10 kJ/mol changes one 8-fold at 300 °C. The methods share their entropies, whose error can be tenfold too, and isn't in the spread.", "200 °C": {"log10_of_the_rate_per_s": {"ωB97M-V": -7.9, "PBE0-D3(BJ)": -8.1, "r²SCAN-D4": -9.7, "ωB97M(2)": -11.9, "CCSD(T)": -12.6}, "spread_across_methods_in_powers_of_ten": 4.7, "in_ωB97M-V": {"set_by": "the products' parting", "ΔH_kJ_per_mol": 255, "log10_of_the_prefactor_of_exp(−ΔH/RT)_per_s": 20.2}}, "300 °C": {"log10_of_the_rate_per_s": {"ωB97M-V": -3.0, "PBE0-D3(BJ)": -3.2, "r²SCAN-D4": -4.5, "ωB97M(2)": -6.3, "CCSD(T)": -6.9}, "spread_across_methods_in_powers_of_ten": 3.9, "in_ωB97M-V": {"set_by": "the products' parting", "ΔH_kJ_per_mol": 254, "log10_of_the_prefactor_of_exp(−ΔH/RT)_per_s": 20.1}}, "400 °C": {"log10_of_the_rate_per_s": {"ωB97M-V": 0.4, "PBE0-D3(BJ)": 0.2, "r²SCAN-D4": -0.8, "ωB97M(2)": -2.4, "CCSD(T)": -2.9}, "spread_across_methods_in_powers_of_ten": 3.3, "in_ωB97M-V": {"set_by": "the products' parting", "ΔH_kJ_per_mol": 253, "log10_of_the_prefactor_of_exp(−ΔH/RT)_per_s": 20.0}}}, "species": [{"species": "Ti(MeCp)(NMe2)3", "name": "tris(dimethylamido)(methylcyclopentadienyl)titanium", "formula": "C12H25N3Ti", "spin": "singlet", "starts_relaxed": {"by the learned potential": 32, "by DFT, until clearly higher": 2}, "in_PBE0-D3(BJ)": {"bonds_to_the_centre": [{"ligand": "MeCp", "count": 1, "binds": "by 5 of its 5 possible donor atoms", "distances_Å": {"Ti–C": [2.405, 2.408, 2.422, 2.423, 2.428]}, "sum_of_those_bonds'_orders": 0.98, "ligand's_intrinsic_charge_e": -0.41}, {"ligand": "NMe2", "count": 3, "distances_Å": {"Ti–N": 1.922}, "bond_order": 0.95, "relaxed_force_constant_N_per_m": 268, "ligand's_intrinsic_charge_e": -0.32}], "angles_degrees": {"MeCp–Ti–N": [115, 117], "N–Ti–N": [101, 102, 103]}, "centre's_charge_e": {"intrinsic": 1.3, "Bader": 2.04}, "dipole_moment_D": 0.33, "highest_filled_level_eV": -5.58, "orbital_gap_eV": 4.88, "zero_point_energy_kJ_per_mol": 939.7, "entropy_at_298_K_J_per_mol_K": 618, "strongest_harmonic_infrared_bands_[cm⁻¹,km/mol]": [[997, 366], [2953, 284], [2961, 374], [2968, 161], [2996, 233]], "atoms_Å": "Ti 0.000 0.000 0.000; C -2.398 -0.007 0.224; C -1.882 0.025 1.535; C -2.057 1.108 2.545; C -1.194 -1.194 1.738; C -1.293 -1.968 0.569; C -2.032 -1.230 -0.376; H -2.963 0.782 -0.248; H -1.128 1.307 3.082; H -2.387 2.039 2.083; H -2.813 0.827 3.283; H -0.678 -1.473 2.643; H -0.847 -2.938 0.415; H -2.271 -1.530 -1.385; C 1.788 -0.128 2.341; N 1.241 0.694 1.293; C 1.676 2.058 1.431; H 2.881 -0.021 2.389; H 1.397 0.141 3.336; H 1.576 -1.184 2.168; H 1.303 2.668 0.610; H 1.333 2.507 2.377; H 2.774 2.125 1.432; C 2.532 -0.928 -1.123; N 1.106 -1.161 -1.055; C 0.766 -2.284 -1.890; H 2.820 -0.090 -0.493; H 3.096 -1.817 -0.802; H 2.848 -0.707 -2.154; H 1.291 -3.197 -1.570; H -0.302 -2.486 -1.883; H 1.061 -2.101 -2.934; C -0.977 2.666 -0.819; N -0.187 1.513 -1.158; C 0.307 1.611 -2.507; H -1.876 2.754 -1.449; H -1.297 2.640 0.223; H -0.400 3.593 -0.956; H 0.912 0.743 -2.761; H 0.923 2.513 -2.639; H -0.516 1.680 -3.235"}}, {"species": "Ti(MeCp)(NMe2)2", "name": "bis(dimethylamido)(methylcyclopentadienyl)titanium", "formula": "C10H19N2Ti", "spin": "doublet", "⟨S²⟩_in_ωB97M-V": 0.754, "starts_relaxed": {"by the learned potential": 32, "by DFT, until clearly higher": 2}, "in_PBE0-D3(BJ)": {"bonds_to_the_centre": [{"ligand": "MeCp", "count": 1, "binds": "by 5 of its 5 possible donor atoms", "distances_Å": {"Ti–C": [2.344, 2.344, 2.361, 2.395, 2.395]}, "sum_of_those_bonds'_orders": 1.06, "ligand's_intrinsic_charge_e": -0.44}, {"ligand": "NMe2", "count": 1, "distances_Å": {"Ti–N": 1.938}, "bond_order": 0.91, "relaxed_force_constant_N_per_m": 275, "ligand's_intrinsic_charge_e": -0.37}, {"ligand": "NMe2", "count": 1, "distances_Å": {"Ti–N": 1.909}, "bond_order": 0.92, "relaxed_force_constant_N_per_m": 256, "ligand's_intrinsic_charge_e": -0.35}], "angles_degrees": {"MeCp–Ti–N": [121, 123], "N–Ti–N": [115]}, "centre's_charge_e": {"intrinsic": 1.16, "Bader": 1.72}, "centre's_intrinsic_spin_population": 1.07, "dipole_moment_D": 0.46, "highest_filled_level_eV": -4.83, "orbital_gap_eV": 4.09, "zero_point_energy_kJ_per_mol": 721.9, "entropy_at_298_K_J_per_mol_K": 541, "strongest_harmonic_infrared_bands_[cm⁻¹,km/mol]": [[805, 91], [968, 125], [997, 125], [2960, 438], [2993, 196]], "atoms_Å": "Ti 0.000 0.000 0.000; C -1.984 -0.056 -1.342; C -2.381 -0.257 -0.003; C -3.308 0.596 0.795; C -1.779 -1.463 0.432; C -1.035 -2.003 -0.640; C -1.143 -1.121 -1.735; H -2.261 0.785 -1.960; H -3.069 0.550 1.858; H -3.262 1.640 0.486; H -4.341 0.259 0.673; H -1.894 -1.899 1.414; H -0.444 -2.906 -0.609; H -0.688 -1.246 -2.706; C -0.804 2.984 -0.186; N 0.035 1.917 0.287; C 1.047 2.443 1.175; H -1.310 3.503 0.643; H -0.221 3.745 -0.726; H -1.569 2.615 -0.868; H 1.673 1.647 1.582; H 1.703 3.166 0.666; H 0.593 2.968 2.029; C 1.801 -2.159 1.394; N 1.505 -0.953 0.684; C 2.664 -0.351 0.071; H 0.888 -2.591 1.806; H 2.275 -2.915 0.748; H 2.490 -1.980 2.233; H 3.196 -1.049 -0.592; H 2.374 0.516 -0.546; H 3.386 0.026 0.811"}}, {"species": "NMe2", "name": "dimethylaminyl radical", "formula": "C2H6N", "smiles": "C[N]C", "spin": "doublet", "⟨S²⟩_in_ωB97M-V": 0.754}], "notes_on_the_results": {"doubts": ["ωB97M-V's reaction energy is 42 kJ/mol below CCSD(T)'s 311 (both electronic), so the main value is unsure."]}, "run_times": ["search over shapes, conformers and spins, with the learned potential OrbMol-v2, 3 runs (9 to 41 atoms): 11 to 453 s each on 4 vCPUs (AMD EPYC).", "PBE0-D3(BJ) relaxations and vibrations, in the DFT code, 2 runs (32 to 41 atoms): 980 to 1,070 s each on 16 vCPUs (AMD EPYC).", "single points in four functionals, with PBE0's charges and bond orders, in the DFT code, 2 runs (32 to 41 atoms): 291 to 376 s each on 16 vCPUs (AMD EPYC).", "PBE0-D3(BJ) relaxations and vibrations, in the DFT code (9 atoms): 16 s on 4 vCPUs (AMD EPYC).", "single points in four functionals, with PBE0's charges and bond orders, in the DFT code (9 atoms): 31 s on 4 vCPUs (AMD EPYC).", "CCSD(T) in a triple-zeta basis, and MP2 in a quadruple-zeta one, in the DFT code, 2 runs (32 to 41 atoms): 199 to 365 s each on one H200.", "CCSD(T) in a triple-zeta basis, and MP2 in a quadruple-zeta one, in the DFT code (9 atoms): 28 s on 8 vCPUs (AMD EPYC).", "PBE0-D3(BJ) single points of the two unrelaxed fragments, in the DFT code (32 atoms): 36 s on 16 vCPUs (AMD EPYC)."]}